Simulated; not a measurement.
{"formula": "Ni9S8", "space_group": "C222", "property": "plasma frequency and Fermi velocity", "method": {"name": "r²SCAN", "program": "The DFT code and BoltzTraP2 26.3.1", "known_error": "In our tests on 28 metals, its plasma frequencies missed the measured ones by 13% in the median and were mostly too high, most of all in the magnets Fe and FeSn, at 1.7 and 2.6 times the measured."}, "notes": ["BoltzTraP2 interpolated the bands from 1437 irreducible k-points. The sums over the Fermi surface are at 300 K, without spin–orbit coupling. The plasma frequency is Drude's, unscreened. All electrons are taken to have one mean free path λ, which isn't calculated. Correlations that make electrons heavier are left out."], "structure": {"cell": {"a": 9.213, "b": 11.081, "c": 9.308}, "sites": [["Ni", "2a", 0, 0, 0], ["Ni", "2c", 0.5, 0, 0.5], ["Ni", "4e", 0.2783, 0, 0], ["Ni", "4h", 0, 0.2636, 0.5], ["Ni", "4j", 0, 0.5, 0.2151], ["Ni", "4k", 0.25, 0.25, 0.7301], ["Ni", "8l", 0.1258, 0.0875, 0.3736], ["Ni", "8l", 0.1265, 0.3171, 0.1218], ["S", "8l", 0.1184, 0.3486, 0.8803], ["S", "8l", 0.1195, 0.1211, 0.6138], ["S", "8l", 0.1322, 0.1164, 0.1342], ["S", "8l", 0.1326, 0.3846, 0.3607]], "relaxed_in": "r²SCAN", "starting_structure": "a calculated one from the Materials Project"}, "values": {"plasma_frequency_eV": 1.35, "rms_fermi_velocity_1e5_m_per_s": 1.27, "resistivity_times_mean_free_path_1e-16_ohm_m2": 37.8, "lowest_plasma_frequency_eV": 1.19, "highest_plasma_frequency_eV": 1.47, "resistivity_times_mean_free_path_along_best_axis_1e-16_ohm_m2": 35.0, "resistivity_times_mean_free_path_along_worst_axis_1e-16_ohm_m2": 45.0}, "ground_state": {"method": "r²SCAN", "program": "dft", "energy_above_hull_meV_per_atom": 17, "magnetic_order": "none"}, "notes_on_the_results": {"notes": ["The plasma frequency is 1.47 eV along a, 1.38 along b and 1.19 along c, with a root mean square of 1.35. On their own k-mesh, these sums have 0.60 states per eV and atom at the Fermi level.", "The resistivity times λ is 35.0 × 10⁻¹⁶ Ω m² along a, 35.0 along b and 45.0 along c, with a harmonic mean of 37.8."]}, "run_times": {"this_property": ["r²SCAN single point with band energies, 13 runs (34 atoms, 108 k-points): from 19 s (bands at 36 k-points) to 7.7 min (bands at 320 k-points) on 16 vCPUs, summing to 31 min.", "BoltzTraP2, band interpolation and Boltzmann transport, 5 runs (34 atoms, 14 bands): from 2 s (36 irreducible k-points) to 12 s (1,437 irreducible k-points) on 4 vCPUs (AMD EPYC), summing to 24 s.", "Together these used 8.3 vCPU-hours."]}}